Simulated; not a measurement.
{"formula": "Fe9ZnSi2", "space_group": "I4/mmm", "property": "orbital make-up of the electronic states", "method": {"name": "r²SCAN, with Löwdin's projections of the states", "program": "our DFT code", "known_error": "In our tests on 61 crystals, our DFT code and VASP agreed within 0.05 eV on a centre and 1 point on a share nine times in ten, but another choice of orbitals often changes a share by 10 to 60% of itself, and typically moves a centre by 0.1 eV, or by 0.3 for an early metal's d and 0.7 for a metal's p."}, "notes": ["Our DFT code projects the states on free atoms' orbitals, made orthogonal by Löwdin's method, and our own script averages over energy, so counts and shares are approximate.", "A shell's centre is the mean energy of the middle 80% of its filled states, over all its element's atoms, and its marks are the means around their 10% and 90% points. Its count includes its share of the bonds, so a formally empty shell has one too.", "In our tests against measurement (in arXiv:1505.05245 and arXiv:2007.11150), r²SCAN put the d states of Zn and Cd 1.6 to 3.2 eV too high.", "Energies are from the Fermi level, and states are counted down to −12 eV, or −17 for Zn 3d and Si 3p. A shell may have gaps between its marks, so its centre is a mean and needn't be a level. Weight in a distant band can pull a mark far out, and the centre too.", "Densities of states are of both spins, and are converged to about 5%, except beside narrow peaks and in dips. Those at the Fermi level are averaged over about 0.1 eV, so beside a steep edge they take in its tail.", "The rest of the states lies in shells that aren't named, such as most elements' outer s, or in no orbital, as between the atoms. Most metals' empty p shells aren't projected on, so their neighbours' counts and shares take in part of that weight.", "The remaining notes are on the crystal's structure and ground state.", "r²SCAN puts the magnetic metals Cr, Fe and Co too low in energy beside many of their compounds, so one that has been made can seem unstable, most of all where that element is among its competing phases.", "r²SCAN can give a metal moments that are too large, or that the real one lacks, and can choose the wrong order."], "structure": {"cell": {"a": 3.828, "c": 18.911}, "sites": [["Fe", "2a", 0, 0, 0], ["Fe", "4d", 0, 0.5, 0.25], ["Fe", "4e", 0, 0, 0.329], ["Fe", "8g", 0, 0.5, 0.0871], ["Zn", "2b", 0, 0, 0.5], ["Si", "4e", 0, 0, 0.1703]], "relaxed_in": "r²SCAN", "starting_structure": "a calculated one, made by putting other elements into a structure from the Materials Project or the Crystallography Open Database and relaxing it with the learned potential PET-OMat"}, "values": {"filled_shells": {"Fe 3d": {"electrons_per_atom": 6.8, "centre_eV": -2.59, "lower_mark_eV": -4.8, "upper_mark_eV": -0.8}, "Zn 3d": {"electrons_per_atom": 9.9, "centre_eV": -7.47, "lower_mark_eV": -7.6, "upper_mark_eV": -6.9}, "Si 3p": {"electrons_per_atom": 3.3, "centre_eV": -4.7, "lower_mark_eV": -6.9, "upper_mark_eV": -1.6}}, "states_at_the_fermi_level_per_eV_per_atom": 0.58, "mean_states_per_eV_per_atom_in_ranges_from_the_fermi_level": {"−1.5 to 0 eV": 0.98, "−0.3 to 0 eV": 0.68, "0 to 0.3 eV": 0.47, "0 to 1.5 eV": 0.53}, "shares_at_the_fermi_level_percent": {"Fe 3d": 79, "Si 3p": 7, "the rest": 14}, "states_at_the_fermi_level_per_eV_per_atom_of_its_element": {"Fe 3d": 0.61, "Zn 3d": 0.014, "Si 3p": 0.23}}, "ground_state": {"method": "r²SCAN", "program": "our DFT code", "energy_above_hull_meV_per_atom": 36, "magnetic_order": "ferromagnetic"}, "notes_on_the_results": {"notes": ["Within 1.5 eV of the Fermi level the density of states, per eV and atom and averaged over about 0.1 eV, is highest (1.80) at −1.35 eV. Within 1.5 eV of the Fermi level it is lowest (0.39) at +1.00 eV."]}, "run_times": {"this_property": ["Our DFT code, r²SCAN single point with density of states (12 atoms, 10×10×10 k-mesh, 18×18×18 k-mesh for the density of states, spin-polarised): 2.7 min on 16 vCPUs (Intel Xeon)."]}}